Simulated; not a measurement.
{"formula": "BiOCl", "space_group": "P4/nmm", "property": "the band gap in the modified Becke–Johnson potential, a semilocal stand-in for a hybrid", "method": {"name": "the mBJ potential, starting from the crystal as relaxed in r²SCAN+rVV10", "program": "VASP 6.6.1", "run_in": "mBJ", "in_general": "Tran and Blaha's potential (2009) is made for gaps. It is self-consistent on the ground state's structure and magnetic order, without spin–orbit coupling. In our tests against measured gaps, it erred by 0.2 eV without bias for 29 common s–p semiconductors, where r²SCAN was 0.55 too low. mBJ averaged 0.7 too low for wide-gap insulators, 0.4 for empty d shells and 1.3 for copper(I). Open d shells can be far off. VASP gives the potential and its levels, and our own scripts find the band edges.", "caveats": ["The authors of mBJ fitted its two parameters to the measured band gaps of 23 solids, and this crystal may have been among them."]}, "values": {"band_gap_in_mBJ_in_eV": 3.63, "excess_of_the_least_direct_gap_over_the_band_gap_in_mBJ_in_eV": 0.41}, "structure": {"origin_choice": 2, "cell": {"a": 3.887, "c": 7.377}, "sites": [["Bi", "2c", 0.25, 0.25, 0.17], ["O", "2a", 0.75, 0.25, 0], ["Cl", "2c", 0.25, 0.25, 0.6492]], "relaxed_in": "r²SCAN+rVV10", "starting_structure": "a measured one from the Crystallography Open Database"}, "notes_on_the_results": {"notes": ["Band gap in mBJ, by VASP, on the structure that r²SCAN+rVV10 gave: 3.63 eV, indirect, from a point near k = (0.39, 0, 0.5) to Z. The least direct gap is 4.04 eV, at Z. Here k is in the reciprocal axes of the conventional cell.", "The potential's strength c, which follows from the cell's mean of |∇ρ|/ρ, is 1.33. Becke and Johnson's own potential has c = 1.", "Band gap in r²SCAN+rVV10 itself, by our DFT code in the ground state: 2.98 eV, indirect, from a point near k = (0.41, 0, 0.48) to Z."]}, "run_times": {"this_calculation": ["VASP, mBJ ground state and band-edge search (6 atoms, 72 k-points): 67 s on 16 vCPUs (Intel Xeon)."]}}